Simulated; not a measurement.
{"formula": "Bi6CrO12", "space_group": "R-3", "property": "spin–orbit splittings at the band edges", "method": {"name": "r²SCAN with spin–orbit coupling", "program": "dft", "known_error": "In our tests on 11 semiconductors with no atom heavier than tellurium, r²SCAN's split-off energies were typically 5% under the measured ones (in Carrier and Wei, arXiv:cond-mat/0403409), while its gaps are usually too narrow, and its spin splittings have had only one test against measurement (Sakano et al., arXiv:1205.3005)."}, "notes": ["The bands, and so the gap, were made self-consistent with spin–orbit coupling, with no atom moved.", "The crystal has an inversion, which with time reversal keeps every level twofold, so no band's spins are split.", "Coordinates of k are in the reciprocal axes of the conventional cell."], "values": {"r²SCAN_gap_without_the_coupling_eV": 0.53, "r²SCAN_gap_with_the_coupling_eV": 0.48, "valence_top_at": "zone-boundary point k = (0, 1, 0.5)", "conduction_bottom_at": "zone-boundary point k = (0.5, 0, 0.5)", "valence_spin_splitting_meV": 0, "valence_spin_splitting_coefficient_α_eV_Å": 0, "conduction_spin_splitting_meV": 0, "conduction_spin_splitting_coefficient_α_eV_Å": 0}, "structure": {"cell": {"a": 10.224, "c": 9.238}, "sites": [["Bi", "18f", 0.05, 0.244, 0.6621], ["Cr", "3a", 0, 0, 0], ["O", "18f", 0.0412, 0.2043, 0.3882], ["O", "18f", 0.0413, 0.1669, 0.8878]], "relaxed_in": "r²SCAN", "starting_structure": "a calculated one from the Alexandria database"}, "ground_state": {"method": "r²SCAN", "program": "dft", "energy_above_hull_meV_per_atom": 141, "magnetic_order": "none"}, "notes_on_the_results": {"notes": ["Without the coupling, neither edge is a threefold level that lies clear of the other bands, so no split-off energy is given.", "The remaining notes are on the crystal's structure and ground state.", "At its size, the gap in r²SCAN is typically 20 to 40% too narrow, by our tests, and can be under half the real one."]}, "run_times": {"this_property": ["r²SCAN+SOC single point with band energies (19 atoms, 4×4×4 k-mesh, with a search for the band edges over many further k-points): 15 s on 16 vCPUs (AMD EPYC)."]}}